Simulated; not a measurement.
{"formula": "CuFeSe2", "space_group": "P-42m", "property": "refractive index and optical absorption", "method": {"name": "r²SCAN by independent particles, moved to HSE06's gap, without excitons, local fields, phonons or spin–orbit coupling", "program": "dft", "known_error": "We have no test on magnets, and in our tests on 54 other crystals with direct gaps over 1.2 eV, it missed the refractive index measured below the gap by 3% on average."}, "notes": ["HSE06 can open a false gap in a magnetic chalcogenide, pnictide or intermetallic compound of V, Cr, Fe, Co or Ni that is really a metal, or make a real gap far too wide: in one of our tests three times the measured one.", "The onsets share the error of HSE06's gap. In our tests on 44 magnetic insulators of 3d metals, HSE06 missed the measured gap, mostly an edge of absorption, by 0.7 eV on average, and was usually too wide.", "The remaining notes are on the crystal's structure and ground state.", "A real form can lie above another if it is made at high pressure or temperature. DFT can also misrank two forms, as r²SCAN puts rutile above anatase, and hcp Co above bcc.", "r²SCAN's large moments can open a gap in a chalcogenide or pnictide of Fe, Co or Ni that is really a metal, as FeSe is, though a real gap may also be over twice as wide.", "r²SCAN can choose the wrong magnetic order, or give one to a crystal that really has none."], "caution": "Some of these results are doubtful; see the notes after them.", "values": {"refractive_index_at_long_wavelengths": 3.25, "electronic_permittivity": 10.6, "refractive_index_at_589_nm": 4.92, "refractive_index_at_589_nm_by_polarisation": {"across c": 4.78, "along c": 5.18}, "birefringence_at_long_wavelengths": 0.131, "birefringence_at_589_nm": 0.399, "abbe_number": null, "onset_of_direct_absorption_at_1_per_μm_eV": 1.66, "onset_above_band_gap_eV": 0.34, "onset_of_direct_absorption_at_10_per_μm_eV": 1.98, "direct_absorption_at_589_nm_per_μm": 25, "efficiency_of_an_ideal_solar_cell_0.5_μm_thick_by_direct_absorption_percent": 21.7}, "structure": {"cell": {"a": 5.53, "c": 5.45}, "sites": [["Cu", "1a", 0, 0, 0], ["Cu", "1c", 0, 0, 0.5], ["Fe", "2e", 0.5, 0, 0], ["Se", "4n", 0.2599, 0.2599, 0.2549]], "relaxed_in": "r²SCAN", "starting_structure": "a measured one from the Crystallography Open Database"}, "ground_state": {"method": "r²SCAN", "program": "dft", "energy_above_hull_meV_per_atom": 25, "magnetic_order": "antiferromagnetic"}, "notes_on_the_results": {"notes": ["Every transition is moved up by 0.97 eV, which makes the least direct gap 1.64 eV, as in HSE06. The band gap in HSE06 is 1.33 eV, and without phonons nothing is absorbed between the two.", "The transition across r²SCAN's least direct gap is weak: its Kane energy 2|p|²/m is 0.44 eV, as a mean over polarisations (0.65 across c and 0.00 along c). That is summed over the 2 transitions within about 0.03 eV of the lowest. No transition at that point up to 3.0 eV higher has a mean Kane energy of 1 eV.", "Some polarisation reaches 1 per μm at 1.65 eV, and at 1.86 eV all of them do, a spread of 0.21 eV. By axis, it is first reached at 1.65 eV across c and 1.86 eV along c.", "Up to 9 eV, the mean ε₂, smoothed, has a peak of 17 at 2.4 eV.", "Light of 589 nm lies above the direct gap, so the index there is the real part of a complex one, which we haven't tested and which can change fast with the wavelength. The mean index doesn't rise from 656 nm to 486, where it is 4.43 and 3.83, so it has no Abbe number.", "Sunlight (AM1.5G) offers 35.3 mA/cm² above the band gap of 1.33 eV, of which a film 500 nm thick on a mirror, with no reflection at its front, absorbs 23.2 by direct transitions. With only the radiative loss of a perfect absorber with that gap, a film's efficiency would be 21.7%. With so indirect a gap a real film also absorbs with a phonon's help, as silicon does, and could be far more efficient. That is as uncertain as the absorption near the edge.", "The shift exceeds the gap that it corrects, so the strength of the absorption near the edge is uncertain. Where that absorption is strong, the index is uncertain too, even at long wavelengths. In a magnet one shift for all transitions is crude, and those within an ion's own shell, which colour many such crystals, are missing.", "The remaining notes are on the crystal's structure and ground state.", "The crystal's relaxation began in space group P-42c with 16 atoms in the primitive cell, and ended within 0.03 Å of the higher symmetry of space group P-42m.", "The crystal lies 25 meV per atom above another structure of this formula, one from our own calculations in space group P-42m too but with its atoms arranged differently."]}, "run_times": {"this_property": ["HSE06 single point with band energies (16 atoms, 32 k-points, bands at 2 k-points, spin-polarised): 2.5 min on 16 vCPUs (AMD EPYC).", "r²SCAN single point with independent-particle optics, 2 runs (16 atoms, 128 k-points, spin-polarised): 1.9 min (1 k-point for the optics, 43 empty bands) and 14 min (84 empty bands) on 16 vCPUs (AMD EPYC).", "Together these used 4.9 vCPU-hours."]}}